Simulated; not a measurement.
{"formula": "Ti6Zn5Al", "space_group": "Cmmm", "property": "electric field gradients and quadrupole couplings", "method": {"name": "r²SCAN", "program": "dft", "known_error": "In our tests on 74 crystals, 83 quadrupole couplings of various elements lay typically 10% from the measured ones, and within 25% four times in five, though small ones can be far off."}, "notes": ["The gradients are for atoms at rest. Vzz is the tensor's principal value of largest size. A coupling is the size of eQVzz/h, for the isotope's tabulated quadrupole moment Q (Stone, IAEA, INDC(NDS)-0833, 2021). A site's number counts its element's sites in the structure's order."], "caution": "Some of these results are doubtful; see the notes after them.", "values": {"sites": {"Ti1": {"Vzz_1e21_V_per_m2": 0.24, "asymmetry": 0.93, "isotope": "49Ti", "quadrupole_coupling_size_MHz": 1.46, "highest_NQR_line_MHz": 0.284}, "Ti2": {"Vzz_1e21_V_per_m2": 0.35, "asymmetry": 0.58, "isotope": "49Ti", "quadrupole_coupling_size_MHz": 2.08, "highest_NQR_line_MHz": 0.429}, "Zn1": {"Vzz_1e21_V_per_m2": 1.33, "asymmetry": 0.35, "isotope": "67Zn", "quadrupole_coupling_size_MHz": 3.93, "highest_NQR_line_MHz": 1.15}, "Zn2": {"Vzz_1e21_V_per_m2": -0.18, "asymmetry": 0.4, "isotope": "67Zn", "quadrupole_coupling_size_MHz": 0.534, "highest_NQR_line_MHz": 0.156}, "Zn3": {"Vzz_1e21_V_per_m2": -0.73, "asymmetry": 0.24, "isotope": "67Zn", "quadrupole_coupling_size_MHz": 2.17, "highest_NQR_line_MHz": 0.643}, "Al": {"Vzz_1e21_V_per_m2": -0.09, "asymmetry": 0.51, "Vzz_axis": "along c", "isotope": "27Al", "quadrupole_coupling_size_MHz": 0.32, "highest_NQR_line_MHz": 0.092}}}, "structure": {"cell": {"a": 4.411, "b": 13.24, "c": 6.314}, "sites": [["Ti", "4k", 0, 0, 0.2453], ["Ti", "8n", 0, 0.3314, 0.2479], ["Zn", "2b", 0.5, 0, 0], ["Zn", "4i", 0, 0.1659, 0], ["Zn", "4j", 0, 0.1658, 0.5], ["Al", "2c", 0.5, 0, 0.5]], "relaxed_in": "r²SCAN", "starting_structure": "a calculated one from the Alexandria database"}, "ground_state": {"method": "r²SCAN", "program": "dft", "energy_above_hull_meV_per_atom": 50, "magnetic_order": "none"}, "notes_on_the_results": {"notes": ["By Löwdin's projections, Al's p orbital along the axis of Vzz holds 1.02 electrons, and the two across it 1.04 each on average. These counts move charge from anions to cations, so they compare only between sites with like neighbours, and to about 0.03 electron. In our tests an imbalance of under 0.2 electron followed the gradient poorly.", "At Ti1, Ti2, Zn1, Zn2 and Zn3, a coarser mesh of k-points may change the gradient by up to a quarter, or by 0.04 × 10²¹ V/m² where it is small.", "Where the asymmetry is near 1, Vzz's sign and axis say little."]}, "run_times": {"this_property": ["r²SCAN single point with electric field gradients (12 atoms, 1,050 k-points): 20 s on 16 vCPUs (AMD EPYC).", "r²SCAN single point with electric field gradients (12 atoms, 480 k-points): 32 s on 4 vCPUs (AMD EPYC).", "r²SCAN single point (12 atoms, 480 k-points): 47 s on 4 vCPUs (AMD EPYC).", "Together these used 11 vCPU-minutes."]}}